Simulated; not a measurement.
{"formula": "ZrZnPN", "space_group": "R-3m", "property": "orbital make-up of the electronic states", "method": {"name": "r²SCAN, with Löwdin's projections of the states", "program": "our DFT code", "known_error": "In our tests on 61 crystals, our DFT code and VASP agreed within 0.05 eV on a centre and 1 point on a share nine times in ten, but another choice of orbitals often changes a share by 10 to 60% of itself, and typically moves a centre by 0.1 eV, or by 0.3 for an early metal's d and 0.7 for a metal's p."}, "notes": ["Our DFT code projects the states on free atoms' orbitals, made orthogonal by Löwdin's method, and our own script averages over energy, so counts and shares are approximate.", "A shell's centre is the mean energy of the middle 80% of its filled states, over all its element's atoms, and its marks are the means around their 10% and 90% points. Its count includes its share of the bonds, so a formally empty shell has one too.", "What a shell has below the lowest energy that is counted, as in the 2s bands of N, O and F, is left out, so its count can be short.", "In our tests against measurement (in arXiv:1505.05245 and arXiv:2007.11150), r²SCAN put the d states of Zn and Cd 1.6 to 3.2 eV too high.", "Energies are from the valence-band top, and states are counted down to −12 eV, or −17 for Zn 3d. A shell may have gaps between its marks, so its centre is a mean and needn't be a level. Weight in a distant band can pull a mark far out, and the centre too.", "The shares of the highest filled and the lowest empty state are means over any states that are degenerate with them. Those within 0.3 eV can differ, since a flatter band nearby can outweigh that state.", "The rest of the states lies in shells that aren't named, such as most elements' outer s, or in no orbital, as between the atoms. Most metals' empty p shells aren't projected on, so their neighbours' counts and shares take in part of that weight."], "caution": "The crystal's structure or ground state is in some doubt; see the notes after the results.", "values": {"filled_shells": {"Zr 4d": {"electrons_per_atom": 2.2, "centre_eV": -4.43, "lower_mark_eV": -6.4, "upper_mark_eV": -2.2}, "Zn 3d": {"electrons_per_atom": 10.0, "centre_eV": -7.92, "lower_mark_eV": -8.3, "upper_mark_eV": -7.2}, "P 3p": {"electrons_per_atom": 4.5, "centre_eV": -3.51, "lower_mark_eV": -7.0, "upper_mark_eV": -1.3}, "N 2p": {"electrons_per_atom": 4.1, "centre_eV": -4.09, "lower_mark_eV": -5.6, "upper_mark_eV": -2.2}}, "shares_within_0.3_eV_of_the_valence_band_top_percent": {"P 3p": 80, "Zr 4d": 7, "Zn 3d": 5, "N 2p": 5, "the rest": 3}, "shares_within_0.3_eV_of_the_conduction_band_bottom_percent": {"Zr 4d": 80, "N 2p": 8, "P 3p": 4, "the rest": 8}, "shares_of_the_highest_filled_state_percent": {"P 3p": 86, "Zn 3d": 5, "N 2p": 5, "Zr 4d": 2, "the rest": 2}, "shares_of_the_lowest_empty_state_percent": {"Zr 4d": 80, "N 2p": 7, "P 3p": 5, "the rest": 8}}, "structure": {"cell": {"a": 3.751, "c": 29.814}, "sites": [["Zr", "6c", 0, 0, 0.1243], ["Zn", "6c", 0, 0, 0.3044], ["P", "6c", 0, 0, 0.3906], ["N", "6c", 0, 0, 0.1954]], "relaxed_in": "r²SCAN", "starting_structure": "a calculated one from the Alexandria database"}, "ground_state": {"method": "r²SCAN", "program": "our DFT code", "energy_above_hull_meV_per_atom": 25, "magnetic_order": "none"}, "notes_on_the_results": {"notes": ["The remaining notes are on the crystal's structure and ground state.", "In r²SCAN, a gap as narrow as this crystal's is often half the real one, or less."]}, "run_times": {"this_property": ["Our DFT code, r²SCAN single point with density of states (8 atoms, 9×9×9 k-mesh, 17×17×17 k-mesh for the density of states): 32 s on 16 vCPUs (Intel Xeon)."]}}